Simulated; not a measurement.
{"formula": "Ti2CuZn5", "space_group": "I4/mmm", "property": "plasma frequency and Fermi velocity", "method": {"name": "r²SCAN", "program": "The DFT code and BoltzTraP2 26.3.1", "known_error": "In our tests on 28 metals, its plasma frequencies missed the measured ones by 13% in the median and were mostly too high, most of all in the magnets Fe and FeSn, at 1.7 and 2.6 times the measured."}, "notes": ["BoltzTraP2 interpolated the bands from 525 irreducible k-points. The sums over the Fermi surface are at 300 K, without spin–orbit coupling. The plasma frequency is Drude's, unscreened. All electrons are taken to have one mean free path λ, which isn't calculated. Correlations that make electrons heavier are left out.", "These are the figures of the magnetic order that is given, and can change much with that order.", "The remaining notes are on the crystal's structure and ground state.", "r²SCAN can give a metal moments that are too large, or that the real one lacks, and can choose the wrong order."], "caution": "The crystal's structure or ground state is in some doubt; see the notes after the results.", "values": {"plasma_frequency_eV": 5.76, "rms_fermi_velocity_1e5_m_per_s": 7.21, "resistivity_times_mean_free_path_1e-16_ohm_m2": 11.4, "lowest_plasma_frequency_eV": 5.21, "highest_plasma_frequency_eV": 6.02, "resistivity_times_mean_free_path_along_best_axis_1e-16_ohm_m2": 10.6, "resistivity_times_mean_free_path_along_worst_axis_1e-16_ohm_m2": 13.3, "spin_polarisation_of_current_percent": -22}, "structure": {"cell": {"a": 3.975, "c": 14.394}, "sites": [["Ti", "4e", 0, 0, 0.2489], ["Cu", "2a", 0, 0, 0], ["Zn", "2b", 0, 0, 0.5], ["Zn", "8g", 0, 0.5, 0.1151]], "relaxed_in": "r²SCAN", "starting_structure": "a calculated one from the Alexandria database"}, "ground_state": {"method": "r²SCAN", "program": "dft", "energy_above_hull_meV_per_atom": 51, "magnetic_order": "ferromagnetic", "kind_of_order_is_decided_in_this_method": false}, "notes_on_the_results": {"notes": ["The plasma frequency is 6.02 eV in the ab plane and 5.21 along c, with a root mean square of 5.76.", "The resistivity times λ is 10.6 × 10⁻¹⁶ Ω m² in the ab plane and 13.3 along c, with a harmonic mean of 11.4.", "The mean plasma frequency is 3.61 eV for the majority spin and 4.49 eV for the minority spin, which add in squares. In these sums the two spins have 0.18 and 0.16 states per eV and atom, with root-mean-square velocities of 6.23 and 8.16 × 10⁵ m/s. With one relaxation time, the current's spin polarisation is 22%, in favour of the minority spin.", "The remaining notes are on the crystal's structure and ground state.", "The magnetic order is undecided, since the lowest states are too close to rank with confidence."]}, "run_times": {"this_property": ["r²SCAN single point with band energies, 5 runs (8 atoms, 1,152 k-points, spin-polarised): from 16 s (bands at 87 k-points) to 30 s (bands at 525 k-points) on 16 vCPUs (AMD EPYC), summing to 1.9 min.", "BoltzTraP2, band interpolation and Boltzmann transport, 3 runs (8 atoms): from 16 s (10 bands, 87 irreducible k-points) to 22 s (11 bands, 525 irreducible k-points) on 4 vCPUs (AMD EPYC), summing to 59 s.", "Together these used 35 vCPU-minutes."]}}